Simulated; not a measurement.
{"formula": "Ti3VRu2", "space_group": "P4/mmm", "property": "altermagnetism and spin splitting", "method": {"name": "r²SCAN", "program": "dft", "known_error": "Its classing of a given order agreed with a second analysis for all 137 antiferromagnets in our tests, so it is as sure as the calculated order and structure."}, "notes": ["In the calculated order, spins are opposed in all of the V–V pairs at 3.09 Å and in none at 4.37 Å. The real crystal's pattern can be another.", "The remaining notes are on the crystal's structure and ground state.", "r²SCAN can give a metal moments that are too large, or that the real one lacks, and can choose the wrong order."], "values": {"is_altermagnet": false, "largest_spin_moment_within_a_sphere_μB": 2.02}, "structure": {"cell": {"a": 3.088, "c": 9.367}, "sites": [["Ti", "1a", 0, 0, 0], ["Ti", "2g", 0, 0, 0.3245], ["V", "1d", 0.5, 0.5, 0.5], ["Ru", "2h", 0.5, 0.5, 0.1641]], "relaxed_in": "r²SCAN", "starting_structure": "a calculated one from the Alexandria database"}, "ground_state": {"method": "r²SCAN", "program": "dft", "energy_above_hull_meV_per_atom": 0, "magnetic_order": "antiferromagnetic"}, "notes_on_the_results": {"notes": ["It isn't an altermagnet, since a translation takes one spin's atoms to the other's, which makes the two spins' bands the same at every k-point. None of the orders that were searched is one."]}}